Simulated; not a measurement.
{"formula": "ErZn2", "space_group": "Imma", "property": "surface energy and work function", "of": {"face": "(1 0 1)", "termination": "2 Zn, with Er at 1.16 Å beneath it as cut"}, "method": {"name": "r²SCAN on a slab", "program": "our DFT code", "known_error": "In our r²SCAN tests, work functions were 0.2 eV too low on average and up to 0.7 (37 faces of 16 crystals), and five elements' mean surface energies within 21% of measurement; compounds' are untested."}, "notes": ["The surface stress is rough: in our test on one face of a metal, it went from 0.8 to 1.9 N/m with the mesh and the thickness.", "The cut breaks 26.5 Er–Zn (3.00 to 3.16 Å) and 13.2 Zn–Zn (2.53 to 2.55 Å) bonds per nm², for the two new faces together.", "The slab is bare and stoichiometric. A learned potential (PET-OMat) chose its cut and starting positions, from which r²SCAN relaxed it. A reconstruction may have been missed, and no other thickness was tried.", "The remaining notes are on the crystal's structure and ground state.", "Er is calculated as trivalent, with its 4f electrons held in the core, so their moment and levels are left out. Its PAW file is pslibrary's, regenerated with an added f projector that was set by agreement with VASP."], "caution": "The crystal's structure or ground state is in some doubt; see the notes after the results.", "structure": {"cell": {"a": 4.389, "b": 6.957, "c": 7.489}, "sites": [["Er", "4e", 0, 0.25, 0.0277], ["Zn", "8h", 0, 0.0415, 0.666]], "relaxed_in": "r²SCAN", "starting_structure": "a calculated one from the Materials Project", "slab": {"atoms": 24, "thickness_A": 15.1, "surface_cell": {"a": 5.56, "b": 5.56, "gamma": 102.6}}}, "values": {"surface_energy_J_per_m2": 1.59, "work_function_eV": 4.55, "tensile_surface_stress_averaged_over_directions_N_per_m": 0.9, "outer_atoms_move_out_from_slab_middle_A": {"Zn": -0.03}}, "ground_state": {"method": "r²SCAN", "program": "our DFT code", "energy_above_hull_meV_per_atom": 0, "magnetic_order_without_4f_moments": "none"}, "notes_on_the_results": {"notes": ["Another cut of this face gives 1.54 J/m², as the mean of its two sides.", "The remaining notes are on the crystal's structure and ground state.", "Learned potentials relaxed some other structures of this formula and put them higher, and DFT didn't calculate them, so one may still be lower."]}, "run_times": {"this_property": ["The learned potential PET-OMat, first guess at the structure, which DFT may not use (6 atoms): 7 s on 4 vCPUs (Intel Xeon).", "The learned potential PET-OMat, screening and relaxations of candidate slabs, 3 runs (at most 112 atoms): from 34 s (1 face) to 3.8 min (12 faces) on 16 vCPUs (AMD EPYC), summing to 5.5 min.", "Our DFT code, r²SCAN relaxation in a fixed cell, 4 runs (cell with vacuum): from 25 s (18 atoms, 81 k-points, 5 steps) to 37 s (24 atoms, 49 k-points, 4 steps) on 16 vCPUs (AMD EPYC), summing to 2.0 min.", "Our DFT code, r²SCAN single point, 7 runs: from 16 s (6 atoms, 1,800 k-points) to 61 s (24 atoms, 100 k-points, cell with vacuum) on 16 vCPUs (AMD EPYC), summing to 3.5 min.", "Together these used 3.0 vCPU-hours.", "These runs were for 4 cuts of its faces together."]}}